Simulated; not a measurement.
{"formula": "ScNb4S8", "space_group": "P6_3/mmc", "property": "optical response and colour of a metal", "method": {"name": "r²SCAN", "program": "dft", "known_error": "In our tests on 21 metals, its reflectance near 633 nm missed the measured one by 4 percentage points in the median, but by 19 to 28 in copper, TiN and AuAl₂, and in an earlier test by 38 in VN."}, "notes": ["The spectrum is that of independent particles, without local fields or spin–orbit coupling. The free electrons' damping isn't calculated, but taken as 0.1 eV. The transitions between bands are smeared by 0.1 eV, and their lifetimes, which would smooth peaks and dips, are left out.", "A reflectance is a flat surface's at normal incidence, and the colour is that of its mirror reflection in daylight. They and ε are means over polarisations. The film is free-standing and has that mean ε, and the sunlight is AM1.5G. The sphere is far smaller than the wavelength, and a value for a range is a mean over photon energy. The dip is the lowest clear local minimum from 390 to 750 nm, and its place is only rough.", "The lowest plasmon is taken as the first energy at which ε₁ rises through zero with an ε₂ under 2, or under 5 if that zero is sharp. The strongest peak of energy loss can lie far higher. Over 8 eV ε₁ often grazes zero, so the plasmon can be many eV wide, and another zero could have counted. Its energy hasn't been tested against measurement."], "structure": {"cell": {"a": 6.713, "c": 12.902}, "sites": [["Sc", "2a", 0, 0, 0], ["Nb", "2b", 0, 0, 0.25], ["Nb", "6h", 0.4943, 0.9886, 0.25], ["S", "4f", "1/3", "2/3", 0.1276], ["S", "12k", 0.1677, 0.3354, 0.6293]], "relaxed_in": "r²SCAN", "starting_structure": "a guess, made by putting other elements into another crystal's structure, and relaxing or resizing it with learned potentials"}, "values": {"unscreened_plasma_energy_of_free_electrons_eV": 1.96, "least_unscreened_plasma_energy_over_polarisations_eV": 0.83, "polarisation_of_plasmon_and_onset": "across c", "lowest_plasmon_eV": 20.87, "interband_onset_eV": null, "reflectance_percent": {"450 nm": 36, "550 nm": 34, "633 nm": 38, "650 nm": 38}, "permittivity_at_633_nm": {"ε1": 13, "ε2": 9.7}, "dip_in_reflectance": {"wavelength_nm": 530, "reflectance_percent": 33}, "interband_ε2": {"0.5 eV": 3.3, "0.75 eV": 1.8, "1 eV": 1.9, "1.25 eV": 0.61, "1.5 eV": 3.1, "2 eV": 9.9, "3 eV": 9.1, "5 eV": 11}, "colour_CIELAB": {"L*": 66, "a*": 4, "b*": -1, "C*": 4}, "sunlight_absorbed_by_an_opaque_piece_percent": 67, "daylight_through_a_10_nm_film_percent": 42, "width_of_hyperbolic_range_eV": 0.27, "absorption_of_a_small_sphere_in_water_um2_per_um3": {"400 to 700 nm": 8.4, "700 to 1350 nm": 1.5}, "mean_interband_ε2_from_800_to_2500_nm": 1.9}, "ground_state": {"method": "r²SCAN", "program": "dft", "energy_above_hull_meV_per_atom": 0, "magnetic_order": "none"}, "notes_on_the_results": {"notes": ["The free electrons' plasma energy is 1.96 eV (2.3 across c and 0.8 along c). The plasmon is given for light polarised across c, where the crystal conducts best. That polarisation's ε₁ first rises through zero at 0.69 eV, but with an ε₂ of 3.4 that is too damped to count as a plasmon. With such a loss a zero counts only if its width is under a fifth of its energy, and this one's width is 0.19 eV, which depends on the assumed damping. The lowest zero that is sharp, or has little loss, is the plasmon at 20.87 eV.", "Up to 8 eV, the mean ε₂ of the transitions between bands has local peaks of 9.9 at 2.0 eV, 10 at 3.4 eV and 11 at 5.0 eV. For light polarised across c, the ε₂ of the transitions between bands is already over 1 at 0.3 eV, the lowest energy that is looked at, so no onset is given. But it falls under 1 higher up. Counting only energies below 5 eV, it stays there longest from 0.81 eV, and that stretch ends at 1.34 eV. A clear window, in which it stays under 1 just above the plasmon, is looked for only where the plasmon lies under 5 eV.", "At 633 nm, by axis, ε is 14 + 12i across c and 10 + 4.2i along c. Depending on the polarisation, it reflects 42% across c and 30% along c, a contrast of 12 points.", "Between 0.5 and 5 eV, a small sphere of it in water absorbs with its most prominent peak at 0.63 eV, where its cross-section for each volume is 10 μm² per μm³ and ε is −2.4 + 4.3i for the polarisation that absorbs most. By 5 eV that cross-section has risen further, to 32. The sphere's plasmon needs ε₁ near −3.5 and a small ε₂.", "From 0.3 eV, the lowest energy that is looked at, to 0.57 eV the crystal is hyperbolic: ε₁ is negative for one polarisation and positive for another, and in both larger in size than ε₂. The loss matters least at 0.31 eV, where ε is −38 + 24i across c and 7.1 + 4.3i along c. Its upper end is set by the negative ε₁, and just beyond it ε is −4.9 + 5.3i across c.", "The remaining notes are on the crystal's structure and ground state.", "The ground state's Fermi level lies about 0.9 eV below a gap of about 0.3 eV, with 2 holes between them for every 26 atoms."]}, "run_times": {"this_property": ["r²SCAN single point with independent-particle optics (26 atoms, 196 k-points, 307 bands, k·p interpolation between the k-points): 1.7 min on 16 vCPUs (AMD EPYC)."]}}